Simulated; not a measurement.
{"formula": "Ti5Co6Ni", "space_group": "Immm", "property": "relaxed structure and formation energy", "method": {"name": "r²SCAN", "program": "dft", "known_error": "On magnetic metals in our tests, it missed measured formation enthalpies by 0.08 eV per atom and volumes by 2% on average. Its competing phases and elements may have used any of our builds. Put on one zero, their energies agreed within 0.13 meV per atom in nine of ten, but about one magnetic run in fifty ended in another state."}, "notes": ["A learned potential took the relaxation's first steps, and DFT finished it. No distortion of lower symmetry was looked for, except any that an order of spins or orbitals brings, so the crystal may be unstable against one.", "The hull is built from a list of measured and predicted phases of these elements, in the same method. Most of those were relaxed by a learned potential and then loosely by DFT, which in a few left the potential's cell as it was.", "In our tests the cohesive energies of 22 transition metals missed by 0.4 eV per atom on average, and a compound carries its elements' errors in proportion.", "The states at the Fermi level are averaged over about 0.1 eV.", "A label such as Ti1 counts that element's sites, in the structure's order.", "The formation energy is relative to ω-Ti (lower in r²SCAN than its usual form), ferromagnetic fcc Co (lower in r²SCAN than its usual form) and ferromagnetic fcc Ni.", "Our list of phases has no other structure of this formula, so none was compared.", "r²SCAN puts the magnetic metals Cr, Fe and Co too low in energy beside many of their compounds, so one that has been made can seem unstable, most of all where that element is among its competing phases. In our tests, the formation energies of CoSb, Co₂P, Zr₂Co, HfCo₂, FeGe, FeSi and Cr₃Si lay about 0.1 to 0.2 eV per atom above measured ones, but those of Pt's alloys with Cr or Fe (CrPt₃, FePt, FePt₃ and Fe₃Pt) lay about as far below.", "r²SCAN can give a metal moments that are too large, or that the real one lacks, and can choose the wrong order."], "structure": {"cell": {"a": 4.141, "b": 5.94, "c": 12.487}, "sites": [["Ti", "2a", 0, 0, 0], ["Ti", "4i", 0, 0, 0.3454], ["Ti", "4j", 0.5, 0, 0.1703], ["Co", "4h", 0, 0.2647, 0.5], ["Co", "8l", 0, 0.2474, 0.1687], ["Ni", "2d", 0.5, 0, 0.5]], "relaxed_in": "r²SCAN", "before_relaxation": {"source": "a calculated one from the Alexandria database", "space_group": "Immm", "cell": {"a": 4.038, "b": 6.238, "c": 12.004}, "sites": [["Ti", "2a", 0, 0, 0], ["Ti", "4i", 0, 0, 0.3579], ["Ti", "4j", 0.5, 0, 0.178], ["Co", "4h", 0, 0.2808, 0.5], ["Co", "8l", 0, 0.2348, 0.1689], ["Ni", "2d", 0.5, 0, 0.5]]}}, "values": {"formation_energy_eV_per_atom": -0.313, "energy_above_hull_meV_per_atom": 56, "cohesive_energy_eV_per_atom": 5.02, "band_gap_eV": 0.0, "states_at_fermi_level_per_eV_per_atom": 0.54, "unenhanced_sommerfeld_coefficient_mJ_per_K2_per_mol_of_atoms": 1.28, "density_g_per_cm3": 7.04, "volume_Å3_per_atom": 12.8, "magnetic_order": "ferromagnetic", "kind_of_order_is_decided_in_this_method": true, "net_moment_μB_per_formula_unit": 5.47, "dimensions_of_bonding": 3, "is_polar": false, "nearest_neighbours_Å": {"Ti–Co": 2.49, "Co–Ni": 2.59}, "neighbours": {"Ti1": "8 Co (4 at 2.50 and 4 at 2.57 Å), 4 Ti at 2.97 Å and 2 Ni at 2.97 Å", "Ti2": "8 Co (2 at 2.49, 4 at 2.56 and 2 at 2.65 Å), 2 Ni at 2.83 Å and 4 Ti (2 at 2.98 and 2 at 3.01 Å)", "Ti3": "8 Co (2 at 2.51, 4 at 2.54 and 2 at 2.55 Å) and 6 Ti (2 at 2.97, 2 at 2.98 and 2 at 3.01 Å)", "Co1": "6 Ti (2 at 2.49, 2 at 2.50 and 2 at 2.55 Å), 2 Ni at 2.60 Å and 5 Co (1 at 2.80 and 4 at 2.95 Å)", "Co2": "7 Ti at 2.51 to 2.65 Å, 1 Ni at 2.59 Å and 6 Co at 2.90 to 3.00 Å", "Ni": "8 Co (4 at 2.59 and 4 at 2.60 Å) and 6 Ti (4 at 2.83 and 2 at 2.97 Å)"}, "lowest_mixture_of_other_formulas": [{"formula": "TiCo", "space_group": "Pm-3m", "share_of_atoms": 0.778, "formation_energy_eV_per_atom": -0.408, "structure_is_from": "the Materials Project"}, {"formula": "TiNi3", "space_group": "P6_3/mmc", "share_of_atoms": 0.111, "formation_energy_eV_per_atom": -0.465, "structure_is_from": "the Materials Project"}, {"formula": "Co", "share_of_atoms": 0.111}], "energy_above_that_mixture_meV_per_atom": 56}, "notes_on_the_results": {"notes": ["The relaxed crystal is itself among the listed phases, one from Alexandria."]}, "run_times": {"relaxation_and_ground_state": ["The learned potential PET-OMat, first guess at the structure, which DFT may not use (12 atoms): 9 s on 4 vCPUs (AMD EPYC).", "r²SCAN single point, 3 runs (12 atoms, spin-polarised): from 35 s (72 k-points) to 4.1 min (320 k-points, light settings) on 4 vCPUs, summing to 8.3 min.", "r²SCAN single point, 6 runs (spin-polarised, light settings): from 15 s (24 atoms, 216 k-points) to 2.3 min (24 atoms, 160 k-points) on one H100 GPU, summing to 6.9 min.", "r²SCAN single point, 11 runs (spin-polarised, light settings): from 89 s (12 atoms, 320 k-points) to 7.1 min (24 atoms, 160 k-points) on 16 vCPUs, summing to 43 min.", "r²SCAN relaxation, 3 runs (spin-polarised): from 19 s (12 atoms, 240 k-points, 6 steps) to 2.0 min (24 atoms, 135 k-points, 8 steps) on 16 vCPUs (AMD EPYC), summing to 3.0 min.", "r²SCAN relaxation (12 atoms, 560 k-points, spin-polarised, 4 steps): 4 s on one H100 GPU.", "r²SCAN single point, 14 runs: from 21 s (12 atoms, 320 k-points, spin-polarised, light settings) to 3.5 min (24 atoms, 216 k-points, spin-polarised, light settings) on 4 vCPUs, summing to 18 min.", "r²SCAN single point, 5 runs (spin-polarised): from 15 s (12 atoms, 320 k-points, light settings) to 1.7 min (24 atoms, 216 k-points, light settings) on 16 vCPUs, summing to 3.4 min.", "r²SCAN single point, with its SCF unconverged, 13 runs (spin-polarised, light settings): from 4.9 min to 33 min (both of those: 12 atoms, 320 k-points) on 4 vCPUs, summing to 2.9 h.", "r²SCAN single point with band energies (12 atoms, 560 k-points, bands at 249 k-points, spin-polarised): 31 s on 16 vCPUs (AMD EPYC).", "Together these used 27 vCPU-hours and 7.0 min of an H100."]}}